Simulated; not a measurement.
{"property": "core-level binding energies and their shifts (XPS)", "surface": "bare CoSi₂(111), ending in a Si–Co–Si trilayer", "species": "ZnEt2 (diethylzinc), after a reaction on the surface. It is split into C2H5Zn (bonded to the surface's Co and Si) and C2H5 (bonded to the surface's Si). Within the adsorbate 1 Zn–C bond opened.", "structure_from": "r²SCAN+rVV10 in our DFT code relaxed it, after a search with a learned potential. That search was for the whole adsorbate and met this product on the way, so other products may lie lower, and the barrier to it wasn't calculated. In that functional it lies at -2.79 eV from the clean slab and the free adsorbate.", "series": ["Core levels of the products of the adsorption of ZnEt2 on bare silicides and aluminides, changing the compound"], "slab": "The slab was cut from the bulk crystal, with 3 Si–Co–Si trilayers. The lowest is held at the bulk's places. Here its cell has 54 Si, 27 Co, Zn, 4 C and 10 H in all, on 1.10 nm², which makes 0.91 of the added species per nm².", "definition": "A binding energy is the energy that takes one electron out of that atom's core shell, with the other electrons relaxed and the nuclei held, as in the main line of an X-ray photoelectron spectrum (XPS). It counts from the Fermi level. For a shift from a gas, the clean face's work function is added. A shift is this line less the other, so that a positive one is a higher binding energy. Its initial-state part is the change in the depth of the shell's Kohn–Sham level without a hole, and its final-state part is the rest, which is negative where the hole is better screened. Satellites, multiplets and vibrations are left out.", "method": "Plane-wave PAW DFT in VASP 6.6.1, in r²SCAN, RPBE and PBEsol, all on that one structure, with a cutoff of 450 eV, real-space projectors, Gaussian smearing of 0.15 eV, a shifted 3×3 mesh, and the Coulomb kernel cut off across the vacuum. The PAW files are Si_GW, Co, Zn, C and H. Each energy is the difference of two self-consistent total energies, with and without the hole (ΔSCF). The hole is spherical and has no spin, and the rest of the core is frozen. The runs have no spin. The electron goes to the Fermi level. Our own classical correction, for a charge and its mirror image with the calculated dipole, takes out the repulsion of the hole's periodic images. Charges are Bader's, from critic2, and count the hole's own. They're only a rough guide to a shift, since a hole makes its atom's basin swell, and the border between two atoms of one element moves easily. So a species' gain of Bader electrons overstates what the hole draws from the slab, most of all where its atom is bonded to the surface. A bond here is a distance within about 0.4 Å of the sum of two covalent radii.", "scale": "The calculation gives only differences, so each functional is made to match one measured line of each element, which no shift depends on: Zn 2p3/2 at 1021.8 eV from the Fermi level in zinc (as given by the X-Ray Data Booklet); C 1s at 290.84 eV in CH4 gas (as given by Wang and Chong, 2025); Co 2p3/2 at 778.06 eV from the Fermi level in CoTe₂ (as given by Shelke et al., 2025); Si 2p3/2 at 107.1 eV in SiH4 gas (our estimate from the 107.3 eV that Ozaki et al., 2016 give for Si 2p, which we take for the doublet's centre).", "known_errors": "Our lab check was on faces of metals, clean and with atoms or small molecules. r²SCAN missed 19 measured shifts of the substrate's own top atoms by 0.07 eV on average, or 20% of their mean size (RPBE by 0.06 eV and PBEsol by 0.06 eV), and by 0.1 at most, and had the right sign in 15 of the 15 of 0.2 eV or more. It missed 34 binding energies by 0.20 eV on average, or 0.05% (RPBE by 0.26 eV and PBEsol by 0.27 eV), and by 0.7 at most. In a change of those from one species or surface to another it missed by 0.29 eV, or 23% of the changes' mean size. That met our own marks. It had no case like this one, with such a species on this sort of substrate, so these values' errors may be larger. The scale of Zn and Co is set in a metallic crystal, and carries over to other materials less well. On such scales r²SCAN's binding energies of gases were off from measurements by -0.1 to +0.1 eV for Sn, -1.2 to -0.3 eV for Ti, -1.1 to -0.3 eV for Cr, +0.3 to +0.4 eV for Fe and +0.2 to +0.9 eV for Co (at most 0.3%), and no other element was tested. A distance between such a line and another element's has that error too, and shifts between like compounds should be surer. On the molecules by which we chose the PAW files, r²SCAN's shifts differed on average from those of all-electron PySCF, whose whole core relaxes, by 0.14 eV for Zn (6%; 3 molecules; 0.29 eV in the final-state part alone), 0.05 eV for C (1%; 10 molecules; 0.03 eV in the final-state part alone), 0.04 eV for Co (5%; 2 molecules; 0.17 eV in the final-state part alone) and 0.18 eV for Si (7%; 6 molecules; 0.11 eV in the final-state part alone). In tests on Al, Cu or Ru, a line moved by 0.02 eV on average and 0.07 at most with the holes twice as far apart, at the same coverage (6 holes, in PBEsol); by 0.01 eV on average and 0.02 at most with a finer k-mesh (6 holes, in PBEsol); by 0.04 eV on average and 0.14 at most with a cutoff of 600 eV and exact projectors (6 holes, in r²SCAN). At the top of a tall species the holes' distance moved one by 0.11 eV. No thicker slab of a metal was tested. No shift of a surface species from a free molecule was checked against measurements, and such a one also has the error of the face's vacuum level. The lines are for this coverage, and include the field of the species in the other cells. In three PBEsol tests outside metals, a quarter of the coverage moved a line by 0.14 to 0.37 eV, or 14 to 27% of the species' change to the vacuum level. A line also depends on its structure: bonds 0.02 Å shorter moved one molecule's Hf 4f by 0.22 eV.", "substrate": {"about": "Its own lines are of a hole in a supercell of 81 atoms of the bulk crystal, at the slab's calculated lattice. The scales' crystals have lattices of their own, so even a pure metal's line can differ a little from the one that sets its scale.", "binding_energy_eV": {"Co 2p3/2": {"r²SCAN": 778.54, "RPBE": 778.61, "PBEsol": 778.59}, "Si 2p3/2": {"r²SCAN": 99.39, "RPBE": 99.5, "PBEsol": 99.58}}, "clean_face's_work_function_eV": {"r²SCAN": 5.29, "RPBE": 5.06, "PBEsol": 5.2}, "work_function_with_the_species_in_r²SCAN_eV": 4.96}, "lines": [{"line": "Zn 2p3/2", "atom": "Zn1", "which_is": "Zn in C2H5Zn, bonded to C, and to 3 Si and 2 Co of the surface", "atoms_like_it_with_itself": 1, "bond_lengths_ang": {"C": [1.98], "surface Si": [2.53, 2.53, 2.6], "surface Co": [2.78, 2.87]}, "height_over_the_clean_face's_outermost_heavy_atom_ang": 1.3, "binding_energy_eV": {"r²SCAN": 1020.81, "RPBE": 1020.87, "PBEsol": 1020.92}, "shifts": [{"from": "free ZnEt2's Zn bonded to 2 C", "eV": {"r²SCAN": -2.31, "RPBE": -2.35, "PBEsol": -2.25}, "initial-state_part_in_r²SCAN_eV": 1.02, "final-state_part_in_r²SCAN_eV": -3.33}], "in_r²SCAN": {"bader_charge_without_and_with_the_hole_e": [0.55, 0.93], "species'_gain_of_bader_electrons_with_the_hole": 0.67, "correction_for_the_hole's_images_already_included_eV": -0.01}}, {"line": "C 1s", "atom": "C2", "which_is": "C in C2H5, bonded to 2 H and C, and to Si of the surface", "atoms_like_it_with_itself": 1, "bond_lengths_ang": {"H": [1.1, 1.1], "C": [1.52], "surface Si": [1.91]}, "height_over_the_clean_face's_outermost_heavy_atom_ang": 1.9, "binding_energy_eV": {"r²SCAN": 283.25, "RPBE": 283.35, "PBEsol": 283.42}, "shifts": [{"from": "free ZnEt2's C bonded to 2 H, C and Zn", "eV": {"r²SCAN": -0.91, "RPBE": -1.02, "PBEsol": -1.0}, "initial-state_part_in_r²SCAN_eV": 1.4, "final-state_part_in_r²SCAN_eV": -2.31}], "in_r²SCAN": {"bader_charge_without_and_with_the_hole_e": [-0.64, -1.34], "species'_gain_of_bader_electrons_with_the_hole": 0.49, "correction_for_the_hole's_images_already_included_eV": -0.03}}, {"line": "C 1s", "atom": "C3", "which_is": "C in C2H5Zn, bonded to 2 H, C and Zn", "atoms_like_it_with_itself": 1, "bond_lengths_ang": {"H": [1.09, 1.09], "C": [1.52], "Zn": [1.98]}, "height_over_the_clean_face's_outermost_heavy_atom_ang": 3.2, "binding_energy_eV": {"r²SCAN": 282.5, "RPBE": 282.68, "PBEsol": 282.79}, "shifts": [{"from": "free ZnEt2's C bonded to 2 H, C and Zn", "eV": {"r²SCAN": -1.67, "RPBE": -1.7, "PBEsol": -1.63}, "initial-state_part_in_r²SCAN_eV": 0.75, "final-state_part_in_r²SCAN_eV": -2.42}], "in_r²SCAN": {"bader_charge_without_and_with_the_hole_e": [-0.23, -1.13], "species'_gain_of_bader_electrons_with_the_hole": 0.56, "correction_for_the_hole's_images_already_included_eV": -0.12}}, {"line": "C 1s", "atom": "C4", "which_is": "C in C2H5, bonded to 3 H and C", "atoms_like_it_with_itself": 1, "bond_lengths_ang": {"H": [1.09, 1.09, 1.09], "C": [1.52]}, "height_over_the_clean_face's_outermost_heavy_atom_ang": 2.7, "binding_energy_eV": {"r²SCAN": 283.82, "RPBE": 283.92, "PBEsol": 283.91}, "shifts": [{"from": "free ZnEt2's C bonded to 3 H and C", "eV": {"r²SCAN": -1.25, "RPBE": -1.36, "PBEsol": -1.3}, "initial-state_part_in_r²SCAN_eV": 0.79, "final-state_part_in_r²SCAN_eV": -2.04}], "in_r²SCAN": {"bader_charge_without_and_with_the_hole_e": [0.02, -1.13], "species'_gain_of_bader_electrons_with_the_hole": 0.43, "correction_for_the_hole's_images_already_included_eV": -0.07}}, {"line": "C 1s", "atom": "C5", "which_is": "C in C2H5Zn, bonded to 3 H and C", "atoms_like_it_with_itself": 1, "bond_lengths_ang": {"H": [1.09, 1.09, 1.1], "C": [1.52]}, "height_over_the_clean_face's_outermost_heavy_atom_ang": 3.6, "binding_energy_eV": {"r²SCAN": 283.69, "RPBE": 283.84, "PBEsol": 283.82}, "shifts": [{"from": "free ZnEt2's C bonded to 3 H and C", "eV": {"r²SCAN": -1.39, "RPBE": -1.44, "PBEsol": -1.38}, "initial-state_part_in_r²SCAN_eV": 0.45, "final-state_part_in_r²SCAN_eV": -1.84}], "in_r²SCAN": {"bader_charge_without_and_with_the_hole_e": [0.0, -1.1], "species'_gain_of_bader_electrons_with_the_hole": 0.45, "correction_for_the_hole's_images_already_included_eV": -0.19}}, {"line": "Co 2p3/2", "atom": "Co6", "which_is": "surface Co bonded to 7 Si, and to Zn of the species", "atoms_like_it_with_itself": 2, "bond_lengths_ang": {"Si": "2.26 to 2.34", "species Zn": [2.87]}, "height_over_the_clean_face's_outermost_heavy_atom_ang": -0.6, "binding_energy_eV": {"r²SCAN": 778.26, "RPBE": 778.32, "PBEsol": 778.32}, "shifts": [{"from": "the substrate's own line", "eV": {"r²SCAN": -0.28, "RPBE": -0.28, "PBEsol": -0.27}, "initial-state_part_in_r²SCAN_eV": -0.13, "final-state_part_in_r²SCAN_eV": -0.15}], "in_r²SCAN": {"bader_charge_without_and_with_the_hole_e": [-1.08, -0.78], "correction_for_the_hole's_images_already_included_eV": 0.0}}, {"line": "Si 2p3/2", "atom": "Si7", "which_is": "surface Si bonded to 3 Co and 2 Si, and to Zn of the species", "atoms_like_it_with_itself": 3, "bond_lengths_ang": {"Co": [2.22, 2.26, 2.26], "Si": [2.55, 2.57], "species Zn": [2.6]}, "height_over_the_clean_face's_outermost_heavy_atom_ang": 0.0, "binding_energy_eV": {"r²SCAN": 98.64, "RPBE": 98.77, "PBEsol": 98.92}, "shifts": [{"from": "the substrate's own line", "eV": {"r²SCAN": -0.75, "RPBE": -0.73, "PBEsol": -0.66}, "initial-state_part_in_r²SCAN_eV": -0.48, "final-state_part_in_r²SCAN_eV": -0.27}], "in_r²SCAN": {"bader_charge_without_and_with_the_hole_e": [0.4, -0.45], "correction_for_the_hole's_images_already_included_eV": 0.0}}, {"line": "Si 2p3/2", "atom": "Si8", "which_is": "surface Si bonded to 3 Co and 3 Si, and to C of the species", "atoms_like_it_with_itself": 1, "bond_lengths_ang": {"Co": [2.33, 2.33, 2.35], "Si": [2.58, 2.58, 2.6], "species C": [1.91]}, "height_over_the_clean_face's_outermost_heavy_atom_ang": 0.0, "binding_energy_eV": {"r²SCAN": 98.93, "RPBE": 99.05, "PBEsol": 99.14}, "shifts": [{"from": "the substrate's own line", "eV": {"r²SCAN": -0.46, "RPBE": -0.45, "PBEsol": -0.43}, "initial-state_part_in_r²SCAN_eV": -0.45, "final-state_part_in_r²SCAN_eV": -0.01}], "in_r²SCAN": {"bader_charge_without_and_with_the_hole_e": [1.01, -0.05], "correction_for_the_hole's_images_already_included_eV": 0.0}}], "agreement_of_the_functionals": {"shifts_whose_sign_they_agree_on": 8, "shifts_whose_sign_they_disagree_on": 0, "their_mean_span": "0.07 eV, or 6% of the shifts' mean size"}, "clean_face's_top_atoms'_binding_energies_in_r²SCAN_eV": ["Si bonded to 3 Co and 3 Si, 0.0 Å deep: 98.54", "Co bonded to 7 Si, 0.7 Å deep: 778.24", "Si bonded to 4 Co and 3 Si, 1.4 Å deep: 99.23", "Si bonded to 4 Co, 2.9 Å deep: 99.33"], "structure": {"about": "In Å, with z along the outward normal. The atoms with lines are numbered, and the rest of the species and the slab's nearest atoms follow.", "cell_ang": [[11.259, 0.0, 0.0], [-5.629, 9.75, 0.0], [0.0, 0.0, 23.0]], "atoms": ["Zn1 0.00 0.00 0.00", "C2 -3.88 -2.16 0.64", "C3 0.05 -0.33 1.95", "C4 -2.81 -2.92 1.41", "C5 0.94 -1.50 2.33", "Co6 1.85 -1.11 -1.90", "Si7 0.01 -2.27 -1.27", "Si8 -3.75 -2.22 -1.26", "H 0.98 -1.65 3.41", "H 0.58 -2.44 1.89", "H 1.96 -1.37 1.97", "H 0.41 0.61 2.40", "H -0.98 -0.47 2.28", "H -1.81 -2.60 1.13", "H -2.93 -2.75 2.49", "H -2.88 -3.99 1.23", "H -4.88 -2.53 0.88", "H -3.87 -1.09 0.90", "Co 0.01 -4.40 -1.92", "Co -1.80 -1.09 -1.97", "Si 3.74 -2.20 -1.33", "Si 1.95 1.07 -1.22", "Si 0.03 -0.04 -2.82", "Si 3.72 -0.04 -2.74", "Si 1.88 -1.14 -4.22", "Co -5.65 -1.12 -2.06", "Co -3.74 -4.41 -2.04", "Si 1.88 -3.29 -2.71", "Si -1.93 1.06 -1.25", "Si -1.87 -3.28 -2.68", "Si -3.72 -0.07 -2.69", "Si -5.62 -3.30 -2.70", "Co 0.01 2.06 -1.87", "Si -1.87 -5.47 -1.33", "Si -5.64 1.03 -1.33"]}, "run_times": ["the ground state of a slab in VASP, in PBEsol and then RPBE and then r²SCAN (96 atoms): 1,594 s on 16 vCPUs (AMD EPYC).", "a core hole of a slab in VASP, in PBEsol and then RPBE and then r²SCAN, 8 runs (96 atoms): 1,122 to 2,167 s each on 16 vCPUs (AMD EPYC, Intel Xeon)."]}